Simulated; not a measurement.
{"formula": "CsKMn2Br6", "space_group": "C2/c", "property": "electric field gradients and quadrupole couplings", "method": {"name": "r²SCAN+U+rVV10 (U = 1.7 eV on Mn)", "program": "dft", "known_error": "In our tests on 74 crystals, none a known magnet or with a U, 83 quadrupole couplings lay typically 10% from the measured ones, but small ones can be far off, and in four salts with nearly degenerate d orbitals Fe's Mössbauer splittings were mostly 1.6 to 3 times too large."}, "notes": ["The gradients are for atoms at rest. Vzz is the tensor's principal value of largest size. A coupling is the size of eQVzz/h, for the isotope's tabulated quadrupole moment Q (Stone, IAEA, INDC(NDS)-0833, 2021). A site's number counts its element's sites in the structure's order.", "The gradients are those of the magnetic state, whose order, uneven filling of the orbitals or slight distortion can give a site a gradient or an asymmetry that the structure's symmetry forbids. Where it makes a site's atoms differ, the largest is given. An NQR line leaves out the hyperfine field of that order, which would split it.", "The remaining notes are on the crystal's structure and ground state.", "In our tests on five chlorides and bromides, the gap in r²SCAN with a U was up to 1.5 eV too narrow.", "r²SCAN+U+rVV10 can choose the wrong magnetic order, or give one to a crystal that really has none."], "values": {"sites": {"Cs": {"Vzz_1e21_V_per_m2": 4.19, "asymmetry": 0.08, "isotope": "133Cs", "quadrupole_coupling_size_MHz": 0.347, "highest_NQR_line_MHz": 0.074}, "K": {"Vzz_1e21_V_per_m2": -0.78, "asymmetry": 0.49, "isotope": "39K", "quadrupole_coupling_size_MHz": 1.13, "highest_NQR_line_MHz": 0.588}, "Mn": {"Vzz_1e21_V_per_m2": 3.32, "asymmetry": 0.8, "isotope": "55Mn", "quadrupole_coupling_size_MHz": 26.5, "highest_NQR_line_MHz": 7.24}, "Br1": {"Vzz_1e21_V_per_m2": 16.2, "asymmetry": 0.15, "Vzz_axis": "towards a neighbouring Mn", "isotope": "79Br", "quadrupole_coupling_size_MHz": 121, "highest_NQR_line_MHz": 60.7}, "Br2": {"Vzz_1e21_V_per_m2": 16.4, "asymmetry": 0.74, "Vzz_axis": "at 28° to its shortest bond (to Mn)", "isotope": "79Br", "quadrupole_coupling_size_MHz": 122, "highest_NQR_line_MHz": 66.5}, "Br3": {"Vzz_1e21_V_per_m2": 15.8, "asymmetry": 0.17, "Vzz_axis": "towards a neighbouring Mn", "isotope": "79Br", "quadrupole_coupling_size_MHz": 118, "highest_NQR_line_MHz": 59.3}}}, "structure": {"cell": {"a": 14.931, "b": 13.042, "c": 7.756, "beta": 105.31}, "sites": [["Cs", "4e", 0, 0.1856, 0.25], ["K", "4e", 0, 0.6102, 0.25], ["Mn", "8f", 0.2169, 0.0903, 0.7514], ["Br", "8f", 0.1123, 0.4178, 0.1581], ["Br", "8f", 0.1376, 0.0337, -0.005], ["Br", "8f", 0.1649, 0.2663, 0.6612]], "relaxed_in": "r²SCAN+U+rVV10 (U = 1.7 eV on Mn)", "starting_structure": "a calculated one from the Alexandria database"}, "ground_state": {"method": "r²SCAN+U+rVV10", "program": "dft", "energy_above_hull_meV_per_atom": 88, "magnetic_order": "antiferromagnetic"}, "notes_on_the_results": {"notes": ["By Löwdin's projections, Br1's p orbital along the axis of Vzz holds 1.80 electrons, and the two across it 1.92 each on average; Br2's p orbital along the axis of Vzz holds 1.79 electrons, and the two across it 1.89 each on average; Br3's p orbital along the axis of Vzz holds 1.80 electrons, and the two across it 1.91 each on average. These counts move charge from anions to cations, so they compare only between sites with like neighbours, and to about 0.03 electron. In our tests an imbalance of under 0.2 electron followed the gradient poorly."]}, "run_times": {"this_property": ["r²SCAN+U+rVV10 single point with electric field gradients (20 atoms, 60 k-points, spin-polarised): 34 s on 16 vCPUs (AMD EPYC).", "r²SCAN+U+rVV10 single point (20 atoms, 60 k-points, spin-polarised): 1.7 min on 16 vCPUs (Intel Xeon).", "Together these used 37 vCPU-minutes."]}}